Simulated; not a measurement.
{"capacitor": "A film of tetragonal (P4mm) PbZr₀.₅Ti₀.₅O₃ (001), 17 cation planes thick, ending in (Zr,Ti)O₂, at the polar bulk's lattice, between Au(001) electrodes", "model": "It's a periodic stack at 0 K, which starts as one domain with abrupt, coherent interfaces, though the search may move their outermost anions. One slab of the electrode joins the film's top to the next image's bottom, which shorts the capacitor. The cell's area is 31.8 Å², each plane has 2 of the film's cations, and the electrodes are strained onto it. The alloy is one ordered arrangement, with the same composition in every layer, so its gap can differ from a random alloy's. All but three planes at each face of the film move sideways as one, so in its middle the octahedra can't tilt, nor the film polarise in its plane. Each electrode is centred on the fourfold axis of a simple perovskite's cell, and the stack is held to whatever symmetry it has.", "method": "Plane-wave PAW DFT in VASP 6.6.1 at 520 eV, with 3 irreducible k-points, Gaussian smearing of 0.15 eV and no spin. For each face the learned potential PET-MAD proposed structures, from the registries that keep a simple perovskite's fourfold axis, at one orientation of the electrode. The whole stack's atoms and its third cell vector were then relaxed in r²SCAN+rVV10, with PET-MAD proposing the steps. Every other method is a single point on that structure. A barrier is the distance from the Fermi level to the film's band edge, extrapolated to its outermost cations along the straight line of the electrostatic potential at its middle's atoms, whose slope is the field. In a polar (001) fluorite that line is fitted with a tail from each face, which falls to 31% a plane, so its field is the one that the middle would have without the faces' distortions. r²SCAN+rVV10's edges are those of a crystal that repeats the film's middle, on a Γ-centred mesh and without spin–orbit coupling. Each other method's edges are those, moved by its difference from r²SCAN+rVV10 in the bulk. r²SCAN+rVV10, PBEsol, LDA and RPBE, whose gaps are too small, are each self-consistent in the whole stack, as is TASK, whose gap is wider. The values with HSE06's edges keep r²SCAN+rVV10's potential and Fermi level in the stack. HSE06's shift of the bulk's edges is calculated with the PAW file Pb_d, and everything else with Pb_d_GW. The polarisation is the Berry phase of the crystal that repeats the middle, and the displacement field adds the electrons' response to the film's field, by PBEsol's optical permittivity. A layer's offset is null where it lacks a fifth or more of the bulk's anions. A contact is a pair within 1.2 times the sum of its covalent radii, and isn't a bond where anions lie between two metals.", "known_errors": "These ideal interfaces miss our marks against measured ones, which are rough, oxidised and full of defects. Our 52 barriers with HSE06's edges are a mean of 0.6 eV (28%) off, counting three that we couldn't calculate as wholly wrong, and their changes between electrodes 0.47 eV (94%), with 71% of signs right. In GaN the Fermi level always came out too near the valence band, by up to 1.2 eV. In our own tests, HSE06 in the whole stack differed from its edges alone by a mean of 0.15 eV, and by up to 0.7 (25%). An electrode twice as thick moved two stacks' barriers by up to 0.07 eV (3%), and Quantum ESPRESSO matched VASP's PBEsol barriers to a mean of 0.01 eV (under 1%). The barriers' changes on switching also miss our mark. Eight are a mean of 0.7 eV (130%) from measured ones, which is worse than guessing no change. SrRuO₃'s screening length on BaTiO₃ is 2.1 and 3.4 times two measured ones. An electrode twice as thick moved two stacks' changes by 0.05 eV (14 and 10%). Faces of nearly the same energy can have very different barriers, and the search can miss a lower one. Between HfO₂, Hf₀.₅Zr₀.₅O₂ and ZrO₂ on one electrode, beyond the usual shift between those films, 30% of the barriers differed by over 0.25 eV (14% of their mean), and the worst by 2.5 eV, which can reverse the change on switching. So such a difference may come from the face that was found, and not from the film or electrode.", "numerical_checks": "The relaxation took 10 DFT points, and left a largest force of 0.031 eV/Å. A single point with spin ended with no moment over 0.05 µB. A finer k-mesh moves PBEsol's barriers by up to 0.210 eV (8.8% of its gap), and the voltage across the film from -1.130 to -1.101 V (by 3%).", "doubts": ["Some of these results are doubtful; see the notes after them."], "the_film's_bulk": {"lattice": "stress-free", "atoms_in_its_cell": 10, "that_cell's_r²SCAN+rVV10_edges_A": [5.64, 5.64, 4.257], "angles_deg": [90.0, 90.0, 90.0], "gaps_eV": {"r²SCAN+rVV10": 2.8, "PBEsol": 2.39, "LDA": 2.34, "RPBE": 2.49, "TASK": 3.41, "HSE06": 3.51}, "the_polar_phase's_r²SCAN+rVV10_polarisation_across_the_film_uC_per_cm2": 84.5, "its_PBEsol_optical_permittivity": 6.25}, "the_electrodes": {"crystal": "fcc Au", "face": "Au(001)", "r²SCAN+rVV10_bulk_a_b_c_A": [4.112, 4.112, 4.112], "principal_strains_to_fit_the_film_percent": [-3.0, -3.0], "atomic_planes": 5, "atoms_in_its_first_plane": {"Au": 4}}, "on_switching": {"about": "The downward state is the upward one inverted. Each electrode keeps one registry in both polarities, but its bonding can change. The effective screening length is ε₀ times the barrier's change over the displacement field's, and is negative where that bonding outweighs the imperfect screening.", "either_electrode": {"electron_barrier_with_the_polarisation_pointing_away_less_towards_it_eV": {"r²SCAN+rVV10": 1.22, "PBEsol": 1.13, "LDA": 1.13, "RPBE": 1.16, "TASK": 1.4, "the_methods_agree_in_sign": "yes", "PBEsol_on_a_finer_k-mesh": 1.1}, "r²SCAN+rVV10_effective_screening_length_A": 0.073}}, "polarised_upwards": {"outcome": "It stays polar, with 89% of the bulk's polarisation across its middle.", "between_the_outermost_cation_planes_A": 33.64, "barriers_at_the_bottom_and_top_eV": {"HSE06's edges on r²SCAN+rVV10's line-up": {"for_electrons": [2.36, 1.14], "for_holes": [1.17, 2.39]}, "r²SCAN+rVV10": {"for_electrons": [2.05, 0.83], "for_holes": [0.77, 1.98]}, "PBEsol": {"for_electrons": [1.75, 0.62], "for_holes": [0.66, 1.79]}, "LDA": {"for_electrons": [1.7, 0.57], "for_holes": [0.66, 1.79]}, "RPBE": {"for_electrons": [1.81, 0.65], "for_holes": [0.7, 1.86]}, "TASK": {"for_electrons": [2.39, 0.99], "for_holes": [1.03, 2.43]}, "PBEsol_on_a_finer_k-mesh": {"for_electrons": [1.54, 0.44], "for_holes": [0.87, 1.97]}}, "upward_field_in_the_film_MV_per_cm": {"r²SCAN+rVV10": -3.6, "PBEsol": -3.4, "LDA": -3.4, "RPBE": -3.4, "TASK": -4.2}, "r²SCAN+rVV10_in_the_middle": {"upward_polarisation_of_its_structure_at_no_field_uC_per_cm2": 75.6, "upward_displacement_field_uC_per_cm2": 73.6, "strain_across_the_film_percent": -0.9}, "r²SCAN+rVV10_cation_planes_from_the_bottom": {"height_A": [0.0, 2.22, 4.17, 6.47, 8.39, 10.69, 12.61, 14.91, 16.83, 19.13, 21.04, 23.35, 25.26, 27.56, 29.47, 31.72, 33.64], "cations'_offset_above_their_layer's_anions_A": [0.31, 0.37, 0.32, 0.42, 0.32, 0.42, 0.32, 0.42, 0.32, 0.42, 0.32, 0.42, 0.32, 0.41, 0.32, 0.35, 0.41], "that_offset_in_the_bulk_A": [0.36, 0.48, 0.36, 0.48, 0.36, 0.48, 0.36, 0.48, 0.36, 0.48, 0.36, 0.48, 0.36, 0.48, 0.36, 0.48, 0.36], "states_at_the_Fermi_level_per_eV_and_cation": [0.012, 0.006, 0.00099, 0.0001, 2.3e-05, 2.1e-06, 1.2e-06, 8.9e-08, 6.9e-07, 1.2e-07, 1e-05, 2.6e-06, 0.00019, 0.00015, 0.0057, 0.012, 0.13], "cations'_mean_Bader_charge_e": [2.41, 1.42, 2.47, 1.4, 2.47, 1.4, 2.47, 1.4, 2.47, 1.4, 2.47, 1.4, 2.47, 1.4, 2.47, 1.41, 2.37]}, "r²SCAN+rVV10_interfaces": {"bottom": {"outermost_cations_to_the_electrode's_first_plane_A": 2.55, "that_plane's_buckling_A": 0.0, "outermost_non-metals'_heights_beyond_those_cations_A": {"O": [0.31, 0.31, 0.31, 0.31]}, "contacts_from_the_film_to_the_electrode": [{"pair": "O–Au", "per_nm2": 12.6, "shortest_and_mean_A": [2.24, 2.24]}, {"pair": "Zr–Au", "per_nm2": 12.6, "shortest_and_mean_A": [3.19, 3.19]}, {"pair": "Ti–Au", "per_nm2": 12.6, "shortest_and_mean_A": [3.28, 3.28]}], "Bader_charge_of_the_electrode's_nearer_half_e_per_nm2": 1.52, "outermost_non-metals'_mean_Bader_charges_e": {"O": -1.18}, "search": "Of 8 structures relaxed on PET-MAD, no other was distinct and low enough to try in DFT."}, "top": {"outermost_cations_to_the_electrode's_first_plane_A": 2.39, "that_plane's_buckling_A": 0.0, "outermost_non-metals'_heights_beyond_those_cations_A": {"O": [-0.41, -0.41, -0.41, -0.41]}, "contacts_from_the_film_to_the_electrode": [{"pair": "Zr–Au", "per_nm2": 12.6, "shortest_and_mean_A": [3.1, 3.1]}, {"pair": "Ti–Au", "per_nm2": 12.6, "shortest_and_mean_A": [3.12, 3.12]}], "Bader_charge_of_the_electrode's_nearer_half_e_per_nm2": -2.42, "outermost_non-metals'_mean_Bader_charges_e": {"O": -1.24}, "search": "Of 8 structures relaxed on PET-MAD, no other was distinct and low enough to try in DFT."}}, "r²SCAN+rVV10_structure": {"formula": "Ti9O52Zr9Pb16Au20", "cell_A": [[5.64, 0.0, 0.0], [0.0, 5.64, 0.0], [2.82, -2.82, 47.082]], "only_these_atoms_are_printed": "those from 0.7 Å inside the outermost cations' planes to 3.7 Å outside", "atoms_x_y_z_A": "Au 4.23 4.23 -2.55; Au 1.41 4.23 -2.55; Au 4.23 1.41 -2.55; Au 1.41 1.41 -2.55; O 1.36 4.18 -0.31; O 1.36 1.46 -0.31; O 4.28 1.46 -0.31; O 4.28 4.18 -0.31; Zr 2.82 0.00 -0.06; Ti 0.00 2.82 0.06; O 1.35 4.17 33.23; O 1.35 1.47 33.23; O 4.29 1.47 33.23; O 4.29 4.17 33.23; Ti 0.00 2.82 33.61; Zr 2.82 0.00 33.66; Au 1.40 1.42 36.03; Au 4.24 1.42 36.03; Au 1.40 4.22 36.03; Au 4.24 4.22 36.03"}}, "notes_on_the_results": {"doubts": ["In this stack, a finer k-mesh moves PBEsol's barriers by up to 0.210 eV (8.8% of its gap), and the voltage across the film from -1.130 to -1.101 V (by 3%)."]}, "run_times": ["r²SCAN+rVV10 relaxation of the film's bulk crystal in VASP (10 atoms): 1,257 s on 32 vCPUs (AMD EPYC).", "r²SCAN+rVV10, PBEsol, LDA, RPBE, TASK band edges of the film's bulk crystal in VASP (10 atoms): 85 s on 32 vCPUs (Intel Xeon).", "r²SCAN+rVV10, HSE06 band edges of the film's bulk crystal in VASP (10 atoms): 693 s on 32 vCPUs (Intel Xeon).", "r²SCAN+rVV10 Berry phases and PBEsol optical permittivity of the film's bulk crystal in VASP (10 atoms): 936 s on 32 vCPUs (AMD EPYC).", "r²SCAN+rVV10 relaxation of an electrode's bulk crystal in VASP (4 atoms): 206 s on 16 vCPUs (AMD EPYC).", "search for an interface's structure with the learned potential PET-MAD, 2 runs (56 atoms): 35 to 38 s each on 8 vCPUs (AMD EPYC).", "first relaxation of a capacitor with the learned potential PET-MAD (106 atoms): 16 s on 8 vCPUs (Intel Xeon).", "r²SCAN+rVV10 relaxation of a capacitor in VASP, with steps from PET-MAD, 2 runs (106 atoms): 2,688 to 4,888 s each on 32 vCPUs (AMD EPYC, Intel Xeon).", "r²SCAN+rVV10 single point of a capacitor in VASP, with Bader charges by critic2 (106 atoms): 1,379 s on 32 vCPUs (AMD EPYC).", "PBEsol, LDA, RPBE single points of a capacitor in VASP (106 atoms): 876 s on 32 vCPUs (AMD EPYC).", "PBEsol single point of a capacitor in VASP (106 atoms): 1,295 s on 32 vCPUs (AMD EPYC).", "r²SCAN+rVV10 single point of a capacitor with spin in VASP (106 atoms): 2,494 s on 32 vCPUs (Intel Xeon).", "TASK single point of a capacitor in VASP (106 atoms): 1,151 s on 32 vCPUs (Intel Xeon).", "r²SCAN+rVV10 band edges and Berry phase of a crystal that repeats the film's middle in VASP (10 atoms): 91 s on 32 vCPUs (AMD EPYC)."]}